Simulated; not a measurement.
{"formula": "Co5Ir4", "space_group": "I4/mmm", "property": "Mössbauer parameters", "of": {"nucleus": "193Ir"}, "method": {"name": "r²SCAN", "program": "dft", "known_error": "These runs use the DFT code's usual PAW data, as the ground state did."}, "notes": ["The hyperfine field rests on the calculated magnetic order, leaves out its orbital and dipolar parts, which can be as large, and isn't given as a value. It has hardly been tested at this nucleus, and may be several times off.", "Spin–orbit coupling is left out, which can move the gradients at and beside Ir. In our tests it moved some heavy elements' by next to nothing, and Bi's in Bi₂Se₃ by over half.", "The gradients are those of the magnetic state, whose order, uneven filling of the orbitals or slight distortion can give a site a gradient or an asymmetry that the structure's symmetry forbids.", "The remaining notes are on the crystal's structure and ground state.", "r²SCAN puts the magnetic metals Cr, Fe and Co too low in energy beside many of their compounds, so one that has been made can seem unstable, most of all where that element is among its competing phases.", "r²SCAN can give a metal moments that are too large, or that the real one lacks, and can choose the wrong order."], "structure": {"cell": {"a": 7.79, "c": 3.731}, "sites": [["Co", "2a", 0, 0, 0], ["Co", "8h", 0.3377, 0.3377, 0], ["Ir", "8i", 0.3245, 0, 0]], "relaxed_in": "r²SCAN", "starting_structure": "a calculated one from the Alexandria database"}, "values": {"sites": {"Ir": {"isomer_shift_mm_per_s": 0.39, "quadrupole_splitting_mm_per_s": -0.27, "Vzz_1e21_V_per_m2": -1.66, "asymmetry": 0.5, "Vzz_axis": "along c", "contact_hyperfine_field_T": null}}}, "ground_state": {"method": "r²SCAN", "program": "dft", "energy_above_hull_meV_per_atom": 71, "magnetic_order": "ferromagnetic"}, "notes_on_the_results": {"notes": ["The parameters are for atoms at rest. Velocities are for the γ ray of 73 keV. The splitting has the sign of eQVzz, for the ground level's tabulated quadrupole moment Q of +751 mb (Stone, IAEA, INDC(NDS)-0833, 2021).", "At Ir, a coarser mesh of k-points changes the quadrupole splitting by 0.04 mm/s.", "At Ir the calculation gives a contact hyperfine field of −81.4 T, counted as positive along the crystal's net spin moment.", "By Löwdin's projections in the DFT code, Ir's d orbitals hold 8.03 electrons, and dxy + dx²−y² − (dxz + dyz)/2 − dz² is +0.03, with z along the axis of Vzz. These counts move charge from anions to cations, so they compare only between sites with like neighbours, and to about 0.03 electron. A positive imbalance makes Vzz more positive, but uneven p orbitals, which aren't counted, often outweigh it.", "The isomer shift is against Ir metal, from the density at the nucleus by a straight line that is fitted to the measured shifts of 7 sites. So few sites make the known error itself unsure, and five of them are complex ions, which we calculated in salts of our own choice."]}, "run_times": {"this_property": ["r²SCAN single point with electric field gradients, 3 runs (9 atoms, 3,993 k-points, spin-polarised): 92 s to 2.6 min each on 16 vCPUs (Intel Xeon), summing to 6.6 min.", "r²SCAN search for the lowest filling of the orbitals with electric field gradients (9 atoms, 3,993 k-points, spin-polarised): 3.0 min on 16 vCPUs (Intel Xeon).", "r²SCAN single point with electric field gradients on a coarser k-mesh as a check (9 atoms, 1,536 k-points, spin-polarised): 2.2 min on 4 vCPUs (Intel Xeon).", "r²SCAN single point (9 atoms, 1,029 k-points, spin-polarised): 52 s on 16 vCPUs (AMD EPYC).", "Together these used 2.9 vCPU-hours."]}}